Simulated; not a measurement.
{"formula": "Hf4PdC2", "space_group": "Cmcm", "property": "relaxed structure and formation energy", "method": {"name": "r²SCAN", "program": "dft", "known_error": "On alloys and other crystals with few anions or none in our tests, it missed measured formation enthalpies by 0.05 eV per atom and volumes by 1.5% on average. Its competing phases and elements may have used any of our builds. Put on one zero, their energies agreed within 0.13 meV per atom in nine of ten, but about one magnetic run in fifty ended in another state."}, "notes": ["A learned potential took the relaxation's first steps, and DFT finished it. No distortion of lower symmetry was looked for, except any that an order of spins or orbitals brings, so the crystal may be unstable against one.", "The values with spin–orbit coupling rest on a further run, with no atom moved. All the others leave it out.", "The hull is built from a list of measured and predicted phases of these elements, in the same method. Most of those were relaxed by a learned potential and then loosely by DFT, which in a few left the potential's cell as it was.", "In our tests the cohesive energies of 22 transition metals missed by 0.4 eV per atom on average, and a compound carries its elements' errors in proportion.", "The states at the Fermi level are averaged over about 0.1 eV.", "A label such as Hf1 counts that element's sites, in the structure's order.", "Our list of phases has no other structure of this formula, so none was compared."], "structure": {"cell": {"a": 3.326, "b": 11.166, "c": 11.884}, "sites": [["Hf", "4a", 0, 0, 0], ["Hf", "4c", 0, 0.4274, 0.25], ["Hf", "8f", 0, 0.2651, 0.6077], ["Pd", "4c", 0, 0.1104, 0.25], ["C", "8f", 0, 0.3642, 0.0586]], "relaxed_in": "r²SCAN", "before_relaxation": {"source": "a calculated one from the Alexandria database", "space_group": "Cmcm", "cell": {"a": 3.331, "b": 11.207, "c": 11.935}, "sites": [["Hf", "4a", 0, 0, 0], ["Hf", "4c", 0, 0.4264, 0.25], ["Hf", "8f", 0, 0.265, 0.6069], ["Pd", "4c", 0, 0.1104, 0.25], ["C", "8f", 0, 0.3645, 0.0592]]}}, "values": {"formation_energy_eV_per_atom": -0.827, "energy_above_hull_meV_per_atom": 38, "cohesive_energy_eV_per_atom": 7.22, "band_gap_eV": 0.0, "states_at_fermi_level_per_eV_per_atom": 0.42, "unenhanced_sommerfeld_coefficient_mJ_per_K2_per_mol_of_atoms": 0.99, "density_g_per_cm3": 12.71, "volume_Å3_per_atom": 15.77, "magnetic_order": "none", "formation_energy_with_spin_orbit_eV_per_atom": -0.829, "band_gap_with_spin_orbit_eV": 0.0, "states_at_fermi_level_with_spin_orbit_per_eV_per_atom": 0.42, "dimensions_of_bonding": 3, "is_polar": false, "nearest_neighbours_Å": {"Hf–C": 2.27, "Hf–Pd": 2.63}, "neighbours": {"Hf1": "4 C at 2.36 Å, 2 Pd at 3.22 Å and 12 Hf at 3.22 to 3.50 Å", "Hf2": "2 C at 2.38 Å (146° apart), 2 Pd at 2.63 Å and 10 Hf (4 at 3.20, 2 at 3.33 and 4 at 3.50 Å)", "Hf3": "3 C (1 at 2.27 and 2 at 2.28 Å), 2 Pd at 2.75 Å and 10 Hf at 3.07 to 3.38 Å", "Pd": "8 Hf (2 at 2.63, 4 at 2.75 and 2 at 3.22 Å)", "C": "6 Hf at 2.27 to 2.38 Å [CHf₆ octahedron, angles 85 to 95°]"}, "shortest_distances_of_other_pairs_Å": {"Pd–Pd": 3.33}, "lowest_mixture_of_other_formulas": [{"formula": "Hf3PdC", "space_group": "Cmcm", "share_of_atoms": 0.595, "formation_energy_eV_per_atom": -0.761, "structure_is_from": "OQMD"}, {"formula": "Hf6C5", "space_group": "C2/m", "share_of_atoms": 0.367, "formation_energy_eV_per_atom": -1.04, "structure_is_from": "Alexandria"}, {"formula": "Hf3Pd5", "space_group": "P4/mmm", "share_of_atoms": 0.038, "formation_energy_eV_per_atom": -0.797, "structure_is_by_analogy": true}], "energy_above_that_mixture_meV_per_atom": 38}, "notes_on_the_results": {"notes": ["Through its 4 C, Hf1 shares edges with 4 Hf, and corners with 12 Hf (Hf–C–Hf 93 to 177°). Through its 2 C, Hf2 shares corners with 10 Hf (Hf–C–Hf 87 to 168°). Through its 3 C, Hf3 shares edges with 3 Hf, and corners with 9 Hf (Hf–C–Hf 87 to 177°). That count leaves out Pd.", "The formation energy is relative to hcp Hf, fcc Pd (ferromagnetic in r²SCAN, unlike the real metal; the moments lower that metal by about 10 meV per Pd atom) and graphite.", "No lower state came from starting with parallel spins."]}, "run_times": {"relaxation_and_ground_state": ["The learned potential PET-MAD, first guess at the structure, which DFT may not use (14 atoms): 16 s on 4 vCPUs (Intel Xeon).", "r²SCAN single point, 2 runs (14 atoms): 29 s (225 k-points, light settings) and 33 s (48 k-points, spin-polarised) on 4 vCPUs (Intel Xeon).", "r²SCAN single point, 3 runs (14 atoms): from 16 s (225 k-points, spin-polarised, light settings) to 24 s (450 k-points) on 16 vCPUs (Intel Xeon), summing to 57 s.", "r²SCAN relaxation, 2 runs (14 atoms): 25 s (192 k-points, 6 steps) and 35 s (450 k-points, 4 steps) on 16 vCPUs (Intel Xeon).", "r²SCAN single point with band energies (14 atoms, 192 k-points, bands at 206 k-points): 42 s on 16 vCPUs (Intel Xeon).", "r²SCAN single point with density of states (14 atoms, 96 k-points, 768-point k-mesh for the density of states): 23 s on 16 vCPUs (Intel Xeon).", "r²SCAN+SOC single point with density of states (14 atoms, 96 k-points, 768-point k-mesh for the density of states): 69 s on 16 vCPUs (Intel Xeon).", "Together these used 72 vCPU-minutes."]}}